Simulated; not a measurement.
{"formula": "Bi2In2Te5", "space_group": "P-3m1", "property": "phonon spectrum", "method": {"name": "harmonic phonons by finite displacements in r²SCAN+rVV10", "program": "The DFT code for the forces and phonopy 4.13 for the interpolation, with our own scripts for the force constants and sums", "known_error": "In our tests on crystals that r²SCAN makes metals without moments, the entropy at 298 K was typically 2% from the measured one and at worst 13% too low (13 crystals), the highest optical frequency at Γ, without any longitudinal shift, typically 4% and at worst 14% (14), and the zone's boundary wasn't tested."}, "notes": ["The force constants are from frozen waves at 4 distinct wavevectors, on a superlattice that is at least 8 Å across. The softest waves were calculated again with more k-points.", "The electrons are smeared by 0.15 eV, which weakens any anomaly that comes from the Fermi surface.", "The sums over the modes are given whether or not the crystal survives to each temperature, and leave out anharmonicity, thermal expansion and the electrons' part.", "The k-points can move a metal's low modes far: in our tests a denser mesh raised one by half in one metal, and made a large imaginary one real in another.", "An instability that the Fermi surface causes between the calculated wavevectors could be missed, as could a weak one to a uniform strain.", "The Debye temperature is that of a Debye spectrum with the same mean frequency, and can lie far from the usual one, which rests on the sound waves.", "The vibrations are calculated without spin–orbit coupling, which can shift them with such heavy atoms."], "caution": "Some of these results are doubtful; see the notes after them.", "values": {"has_imaginary_modes": null, "highest_frequency_cm-1": 149, "optical_frequencies_at_gamma_cm-1": [25, 25, 29, 29, 32, 32, 43, 54, 68, 68, 74, 76, 76, 86, 86, 90, 118, 126, 134, 134, 136, 136, 145, 149], "frequencies_at_zone_boundary_cm-1": {"A": [7, 7, 10, 10, 18, 32, 32, 32, 34, 34, 60, 68, 68, 72, 75, 75, 86, 86, 89, 118, 125, 134, 134, 136, 136, 145, 149], "L": [33, 35, 37, 43, 44, 46, 48, 53, 53, 54, 58, 71, 77, 80, 84, 89, 91, 101, 108, 113, 114, 130, 130, 135, 137, 148, 148], "M": [34, 36, 38, 41, 43, 45, 50, 53, 53, 55, 58, 71, 77, 80, 84, 89, 90, 101, 108, 113, 113, 130, 130, 135, 137, 148, 148]}, "dispersion_cm-1": {"(ζ, 0, 0)": {"ζ = 0": [0, 0, 0, 25, 25, 29, 29, 32, 32, 43, 54, 68, 68, 74, 76, 76, 86, 86, 90, 119, 126, 134, 134, 136, 136, 145, 149], "ζ = 1/4*": [22, 28, 30, 36, 39, 44, 44, 52, 55, 58, 62, 70, 72, 78, 80, 82, 87, 91, 95, 113, 114, 133, 134, 134, 137, 143, 145], "ζ = 1/2": [34, 36, 38, 41, 43, 45, 50, 53, 53, 55, 58, 71, 77, 80, 84, 89, 90, 101, 108, 113, 113, 130, 130, 135, 137, 148, 148]}, "(ζ, ζ, 0)": {"ζ = 0": [0, 0, 0, 25, 25, 29, 29, 32, 32, 43, 54, 68, 68, 74, 76, 76, 86, 86, 90, 119, 126, 134, 134, 136, 136, 145, 149], "ζ = 1/3*": [35, 35, 38, 40, 50, 50, 55, 55, 60, 65, 65, 71, 84, 88, 88, 93, 93, 96, 98, 109, 109, 125, 128, 141, 141, 143, 143], "ζ = 1/2": [34, 36, 38, 41, 43, 45, 50, 53, 53, 55, 58, 71, 77, 80, 84, 89, 90, 101, 108, 113, 113, 130, 130, 135, 137, 148, 148]}, "(0, 0, ζ)": {"ζ = 0": [0, 0, 0, 25, 25, 29, 29, 32, 32, 43, 54, 68, 68, 74, 76, 76, 86, 86, 90, 119, 126, 134, 134, 136, 136, 145, 149], "ζ = 1/4*": [2, 2, 11, 18, 18, 32, 32, 33, 33, 38, 57, 68, 68, 73, 76, 76, 86, 86, 89, 118, 125, 134, 134, 136, 136, 145, 149], "ζ = 1/2": [7, 7, 10, 10, 18, 32, 32, 32, 34, 34, 60, 68, 68, 72, 75, 75, 86, 86, 89, 118, 125, 134, 134, 136, 136, 145, 149]}}, "density_of_states": {"bin_width_cm-1": 10, "percent_of_modes": [0, 1, 3, 10, 11, 13, 6, 6, 11, 7, 3, 6, 4, 10, 8]}, "mean_frequency_cm-1": 82, "mean_frequency_by_element_cm-1": {"Bi": 64, "In": 89, "Te": 87}, "debye_temperature_of_the_mean_frequency_K": 158, "widest_gap_cm-1": 0, "zero_point_energy_meV_per_atom": 15.3, "vibrational_free_energy_meV_per_atom": {"50 K": 13, "100 K": 3, "200 K": -33, "298 K": -80, "600 K": -270, "1000 K": -583}, "vibrational_entropy_J_per_K_mol_atoms": {"50 K": 12.1, "100 K": 25.4, "200 K": 41.5, "298 K": 51.2, "600 K": 68.5, "1000 K": 81.2}, "isochoric_heat_capacity_J_per_K_mol_atoms": {"50 K": 16.0, "100 K": 21.9, "200 K": 24.1, "298 K": 24.6, "600 K": 24.8, "1000 K": 24.9}, "isochoric_specific_heat_at_298_K_J_per_g_K": 0.172, "mean_on_site_force_constant_N_per_m": {"Bi": 57, "In": 70, "Te": 66}, "rms_displacement_along_one_axis_at_298_K_Å": null, "rms_displacement_along_one_axis_at_0_K_Å": null, "rms_displacement_by_axis_at_298_K_Å": null}, "structure": {"cell": {"a": 4.334, "c": 17.967}, "sites": [["Bi", "2d", "1/3", "2/3", 0.1151], ["In", "2c", 0, 0, 0.3381], ["Te", "1a", 0, 0, 0], ["Te", "2d", "1/3", "2/3", 0.4174], ["Te", "2d", "1/3", "2/3", 0.7823]], "relaxed_in": "r²SCAN+rVV10", "starting_structure": "a calculated one from the Alexandria database"}, "ground_state": {"method": "r²SCAN+rVV10", "program": "dft", "energy_above_hull_meV_per_atom": 74, "magnetic_order": "none"}, "notes_on_the_results": {"notes": ["No mode is imaginary at the wavevectors that were calculated. Between them the interpolation dips to 5i cm⁻¹ in a few modes, which is probably its own error.", "The zone's boundary is listed only where a wave doubles the cell. The softest mode there has 53% of its kinetic energy on Te and 46% on In, and moves the atoms mostly perpendicular to c.", "The spectrum has no gap wider than 6 cm⁻¹.", "The displacements are unsettled and may be far off, and the sums at 50 to 200 K are less sure than the rest, since they rest on the longest waves, which the interpolation makes too soft.", "A mode at Γ or on the zone's boundary is too soft, beside the calculation's noise, to be sure of its frequency or that it's real.", "The dispersion's lines are in the reciprocal axes of the conventional cell, and run from Γ up to the wave that doubles the primitive cell. A point with * is interpolated, which is least sure for the lowest branches, and can make a real mode imaginary. On a superlattice under 10 Å across, a low mode with * can be off by half or more, as one was in our test of HfVGe. Here the interpolation may well make the lowest modes too soft."]}, "run_times": {"this_property": ["r²SCAN+rVV10 single point (9 atoms, 288 k-points): 27 s on 4 vCPUs (AMD EPYC).", "r²SCAN+rVV10 single point, 42 runs: from 19 s (9 atoms, 1,024 k-points) to 5.3 min (18 atoms, 512 k-points) on 16 vCPUs (AMD EPYC), summing to 56 min.", "phonopy, phonon spectrum and thermal properties from given force constants (9 atoms): 2 s on 4 vCPUs (Intel Xeon).", "phonopy, phonon density of states from given force constants (9 atoms): 1 s on 4 vCPUs (Intel Xeon).", "phonopy, phonon dispersion from given force constants (9 atoms): 1 s on 4 vCPUs (Intel Xeon).", "Together these used 15 vCPU-hours."]}}